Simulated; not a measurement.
{"material": "amorphous Hf₃₉La₂₆Al₂₄Ta₁₁ oxide", "family": "amorphous high-κ oxides", "design": {"base": "Hf", "second": "Al", "second_percent": 24, "third": "Ta", "third_percent": 11, "fourth": "La", "fourth_percent": 26, "nitrogen": 0}, "nominal_atomic_percent": {"Al": 8.56, "Hf": 13.9, "La": 9.27, "O": 64.35, "Ta": 3.92}, "method": "One cell of this glass, which learned potentials quenched from the melt and DFT then relaxed. One cell's values scatter about the glass's. Springs kept the hot anions from pairing. So fast a quench leaves more disorder than a real glass has, and the composition may really crystallise or unmix. VASP then calculated the cells in r²SCAN+rVV10 at one k-point, without spin. A learned potential proposes how the ions follow a strain or a field, and directions in which it slides are pinned. That can leave one cell's modulus a fifth too high. The moduli are Voigt's averages, an upper bound. Neighbours are counted within 1.32 times the cation's usual distance to its three nearest anions, and their means are over the cations. The mean bond length averages each kind of bond's median. The formation energy is from the elements' crystals and molecules, with no correction. The electrons' responses are plain r²SCAN's. The spectrum is of independent electrons on a finer mesh, with the empty bands raised by HSE06's shift. Tauc's line is fitted where α is 30,000 to 200,000 per cm, and no gap is given where it ends well below the cells' lowest transitions. The index is at 633 nm, from ε∞ in a finite field, with that spectrum's dispersion.", "check_against_measurements": {"summary": "Against measurements on dense films and bulk glasses of oxides and oxynitrides, this method's mean error, and its root-mean-square error in a change, were: density 1% low and 5% (45 cases); Young's modulus 18% low and 21% (29 cases); index 1% high and 3% (34 cases); dielectric constant κ 3% low and 37% (76 cases); Tauc gap 13% low and 23% (31 cases, and 1 with no value). Over amorphous materials of all sorts, they were 1% high and 2% for 50 bond lengths, and 1% high and 13% for 53 coordination numbers. No formation energy or thermal conductivity was compared.", "properties": {"density": {"bar": "met", "least_change_taken_as_resolved": "12%"}, "Young's modulus": {"bar": "missed, with an error in a change of 21% (23% among films), against a bar of 11% and 64% for predicting no change", "least_change_taken_as_resolved": "26%"}, "refractive index": {"bar": "missed, with an error in a change of 4.1% among films, against a bar of 3.5% and 19% for predicting no change", "least_change_taken_as_resolved": "7%"}, "dielectric constant κ": {"bar": "missed, with an error in a change of 37% (45% among films), against a bar of 15% and 90% for predicting no change", "least_change_taken_as_resolved": "57%"}, "Tauc gap": {"bar": "missed, with an error in a change of 23%, against a bar of 9% and 39% for predicting no change", "least_change_taken_as_resolved": "26%"}, "mean bond length": {"bar": "missed, with an error in a change of 2.7% among films, against a bar of 2% and 22% for predicting no change", "least_change_taken_as_resolved": "4%"}, "mean coordination number": {"bar": "missed, with an error in a change of 13% (15% among films), against a bar of 10% and 69% for predicting no change", "least_change_taken_as_resolved": "17%"}}}, "atoms_in_the_cell": {"Al": 9, "Hf": 14, "La": 9, "O": 65, "Ta": 4}, "density_g_per_cm3": 7.283, "youngs_modulus_gpa": 115.397, "mean_coordination": 6.139, "mean_bond_length_angstrom": 2.16, "formation_energy_ev_per_atom": -3.552, "static_dielectric_constant": 19.842, "refractive_index": 2.012, "tauc_gap_ev": 5.16, "bulk_modulus_gpa": 109.998, "shear_modulus_gpa": 43.541, "electronic_dielectric_constant": 3.933, "hse06_gap_between_levels_at_gamma_ev": 4.907, "failures": [], "structure_from_the_learned_potential": {"cubic_cell_side_angstrom": 10.99, "positions_angstrom": {"Al": [[7.352, 7.976, 1.685], [5.9, 8.764, 9.747], [3.464, 1.062, 3.284], [8.156, 7.719, 4.721], [8.75, 9.606, 10.339], [4.635, 9.444, 1.103], [0.531, 0.619, 10.376], [9.815, 10.096, 5.495], [2.297, 10.159, 5.577]], "Hf": [[4.17, 4.496, 9.465], [10.065, 6.817, 0.495], [8.667, 4.013, 10.027], [3.055, 9.912, 8.967], [2.423, 7.21, 10.767], [0.083, 9.03, 7.92], [8.447, 7.112, 8.296], [9.463, 4.769, 3.085], [6.407, 10.397, 3.912], [3.418, 1.23, 0.26], [3.644, 7.988, 3.527], [8.468, 1.672, 4.567], [9.431, 1.222, 1.471], [2.274, 1.775, 8.06]], "La": [[7.38, 4.125, 6.602], [0.717, 2.583, 4.604], [6.107, 2.357, 1.704], [0.442, 5.023, 7.77], [0.522, 7.111, 4.681], [9.666, 1.512, 7.736], [0.94, 3.848, 0.203], [5.577, 0.544, 7.253], [5.228, 7.699, 6.689]], "O": [[4.101, 8.992, 10.4], [10.29, 0.795, 5.182], [5.017, 4.503, 2.423], [7.229, 9.933, 9.586], [2.573, 5.431, 6.407], [2.369, 0.628, 4.569], [3.35, 2.42, 2.032], [9.499, 10.151, 7.282], [8.596, 6.097, 10.195], [2.912, 10.867, 7.097], [1.217, 3.956, 2.556], [9.75, 0.072, 10.552], [9.275, 2.996, 5.901], [5.049, 0.224, 0.763], [0.818, 2.622, 7.012], [7.467, 3.753, 3.412], [1.878, 10.49, 10.856], [2.715, 6.154, 3.528], [7.742, 0.79, 2.685], [9.786, 4.684, 0.943], [6.523, 7.351, 8.815], [3.875, 0.785, 9.243], [10.702, 10.563, 2.172], [9.689, 8.414, 9.37], [8.21, 2.524, 0.458], [0.694, 9.54, 6.009], [1.8, 1.928, 10.04], [7.387, 8.597, 3.347], [9.768, 2.566, 3.06], [7.178, 6.218, 1.915], [8.773, 8.488, 0.778], [2.779, 10.979, 2.015], [3.831, 2.402, 6.858], [10.393, 3.398, 9.356], [4.895, 9.372, 8.191], [0.679, 6.1, 10.272], [2.832, 5.314, 0.842], [3.785, 6.398, 9.59], [10.633, 7.209, 7.197], [1.778, 8.354, 8.952], [5.339, 6.965, 4.083], [6.899, 1.877, 5.866], [0.217, 1.721, 0.809], [4.573, 2.983, 10.75], [6.092, 8.51, 0.624], [3.199, 8.196, 1.484], [7.757, 2.884, 8.624], [5.665, 9.887, 5.658], [3.235, 8.617, 5.394], [10.204, 6.596, 2.527], [5.461, 4.717, 5.193], [4.891, 9.437, 2.884], [3.127, 3.531, 4.432], [2.478, 3.908, 8.749], [8.114, 5.958, 4.358], [1.635, 8.866, 3.437], [7.572, 7.518, 6.399], [9.7, 8.482, 4.77], [5.181, 1.05, 3.591], [8.143, 10.666, 4.974], [8.946, 5.231, 7.913], [0.77, 0.152, 8.597], [5.111, 4.597, 7.725], [10.741, 4.886, 4.616], [0.693, 8.209, 0.722]], "Ta": [[3.884, 4.161, 6.105], [6.35, 5.432, 3.426], [1.275, 9.704, 1.79], [2.992, 4.509, 2.633]]}}, "structure_relaxed_by_dft": {"cubic_cell_side_angstrom": 10.948, "positions_angstrom": {"Al": [[7.27, 7.983, 1.689], [5.793, 8.763, 9.759], [3.503, 0.987, 3.227], [8.107, 7.66, 4.728], [8.634, 9.602, 10.276], [4.542, 9.526, 1.164], [0.51, 0.634, 10.316], [9.807, 10.036, 5.465], [2.297, 10.099, 5.545]], "Hf": [[4.122, 4.596, 9.492], [9.986, 6.793, 0.509], [8.632, 3.982, 9.95], [2.969, 9.891, 8.923], [2.392, 7.197, 10.736], [0.042, 8.982, 7.909], [8.402, 7.049, 8.27], [9.488, 4.724, 3.082], [6.386, 10.359, 3.973], [3.426, 1.256, 0.221], [3.656, 7.94, 3.528], [8.47, 1.649, 4.526], [9.385, 1.211, 1.434], [2.336, 1.78, 7.99]], "La": [[7.331, 4.05, 6.564], [0.762, 2.53, 4.516], [6.104, 2.337, 1.68], [0.403, 4.951, 7.628], [0.56, 7.077, 4.681], [9.659, 1.503, 7.655], [0.937, 3.843, 0.144], [5.755, 0.445, 7.445], [5.151, 7.572, 6.749]], "O": [[4.012, 9.093, 10.423], [10.285, 0.786, 5.186], [5.002, 4.466, 2.417], [7.105, 9.99, 9.516], [2.56, 5.488, 6.358], [2.367, 0.575, 4.479], [3.29, 2.376, 2.037], [9.428, 10.111, 7.248], [8.535, 6.065, 10.164], [2.893, 10.851, 7.047], [1.183, 3.992, 2.493], [9.683, 0.081, 10.491], [9.269, 3.013, 5.849], [5.1, 0.313, 0.751], [0.888, 2.616, 6.913], [7.47, 3.715, 3.41], [1.811, 10.465, 10.829], [2.693, 6.128, 3.443], [7.742, 0.776, 2.664], [9.724, 4.663, 0.922], [6.51, 7.377, 8.853], [3.873, 0.783, 9.188], [10.685, 10.558, 2.198], [9.578, 8.41, 9.329], [8.171, 2.517, 0.44], [0.689, 9.481, 6.005], [1.799, 1.924, 9.96], [7.343, 8.553, 3.366], [9.764, 2.549, 3.032], [7.11, 6.225, 1.878], [8.687, 8.489, 0.764], [2.933, 10.818, 1.932], [3.922, 2.429, 6.863], [10.354, 3.337, 9.279], [4.797, 9.279, 8.198], [0.64, 6.098, 10.254], [2.906, 5.243, 0.716], [3.768, 6.527, 9.484], [10.519, 7.148, 7.206], [1.709, 8.323, 8.94], [5.331, 6.912, 4.099], [6.949, 1.776, 5.889], [0.223, 1.724, 0.792], [4.544, 3.002, 10.694], [6.006, 8.559, 0.655], [3.175, 8.13, 1.5], [7.708, 2.776, 8.589], [5.713, 9.833, 5.733], [3.23, 8.551, 5.401], [10.184, 6.564, 2.532], [5.447, 4.659, 5.165], [4.875, 9.419, 2.932], [3.095, 3.571, 4.411], [2.481, 3.943, 8.706], [8.11, 5.913, 4.319], [1.66, 8.855, 3.447], [7.502, 7.38, 6.389], [9.659, 8.406, 4.79], [5.201, 1.064, 3.583], [8.177, 10.596, 4.909], [8.861, 5.131, 7.932], [0.782, 0.12, 8.555], [5.069, 4.732, 7.715], [10.764, 4.86, 4.635], [0.654, 8.192, 0.732]], "Ta": [[3.869, 4.178, 6.106], [6.35, 5.402, 3.408], [1.277, 9.664, 1.778], [2.99, 4.473, 2.593]]}}, "run_times": ["melt and quench on the learned potential PET-MAD-S 1.6, 6 runs (101 atoms): 4,289 to 8,013 s each on 4 vCPUs (AMD EPYC, Intel Xeon).", "r²SCAN+rVV10 relaxation in VASP, 6 runs (101 atoms): 642 to 8,256 s each on 16 vCPUs (AMD EPYC, Intel Xeon).", "r²SCAN response to a field in VASP, 4 runs (101 atoms): 1,807 to 3,430 s each on 16 vCPUs (AMD EPYC).", "r²SCAN+rVV10 force constants in VASP, 4 runs (101 atoms): 665 to 1,627 s each on 16 vCPUs (AMD EPYC, Intel Xeon).", "r²SCAN+rVV10 elastic constants in VASP, 6 runs (101 atoms): 1,183 to 2,540 s each on 16 vCPUs (AMD EPYC, Intel Xeon).", "HSE06 levels in VASP, 4 runs (101 atoms): 263 to 385 s each on 16 vCPUs (AMD EPYC, Intel Xeon).", "r²SCAN optical spectrum in VASP, 4 runs (101 atoms): 760 to 1,171 s each on 16 vCPUs (AMD EPYC, Intel Xeon).", "r²SCAN response to a field in VASP (again, by damped steps, as the Born charges had missed their sum rule) (101 atoms): 2,490 s on 16 vCPUs (AMD EPYC)."]}